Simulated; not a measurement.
{"formula": "TlFe(SO4)2", "space_group": "R-3", "property": "electric field gradients and quadrupole couplings", "method": {"name": "r²SCAN+U (U = 2.5 eV on Fe)", "program": "dft", "known_error": "In our tests on 74 crystals, none a known magnet or with a U, 83 quadrupole couplings lay typically 10% from the measured ones, but small ones can be far off, and in four salts with nearly degenerate d orbitals Fe's Mössbauer splittings were mostly 1.6 to 3 times too large."}, "notes": ["The gradients are for atoms at rest. Vzz is the tensor's principal value of largest size. A coupling is the size of eQVzz/h, for the isotope's tabulated quadrupole moment Q (Stone, IAEA, INDC(NDS)-0833, 2021). A site's number counts its element's sites in the structure's order.", "Spin–orbit coupling is left out, which can move the gradients at and beside Tl. In our tests it moved some heavy elements' by next to nothing, and Bi's in Bi₂Se₃ by over half.", "We haven't compared a gradient at Tl with measurement, so the known error doesn't cover it.", "The gradients are those of the magnetic state, whose order, uneven filling of the orbitals or slight distortion can give a site a gradient or an asymmetry that the structure's symmetry forbids. Where it makes a site's atoms differ, the largest is given. An NQR line leaves out the hyperfine field of that order, which would split it.", "The remaining notes are on the crystal's structure and ground state.", "In our tests on oxides, the gap in r²SCAN with a U missed measured ones by 0.5 eV on average, and was about as often too wide as too narrow.", "r²SCAN+U can choose the wrong magnetic order, or give one to a crystal that really has none."], "values": {"sites": {"Tl": {"Vzz_1e21_V_per_m2": 7.9, "asymmetry": 0.0}, "Fe": {"Vzz_1e21_V_per_m2": -0.27, "asymmetry": 0.24}, "S": {"Vzz_1e21_V_per_m2": -2.77, "asymmetry": 0.0, "isotope": "33S", "quadrupole_coupling_size_MHz": 4.65, "highest_NQR_line_MHz": 2.33}, "O1": {"Vzz_1e21_V_per_m2": 12.6, "asymmetry": 0.0, "Vzz_axis": "along c (towards a neighbouring S)", "isotope": "17O", "quadrupole_coupling_size_MHz": 7.79, "highest_NQR_line_MHz": 2.34}, "O2": {"Vzz_1e21_V_per_m2": 14.3, "asymmetry": 0.21, "Vzz_axis": "towards a neighbouring S", "isotope": "17O", "quadrupole_coupling_size_MHz": 8.85, "highest_NQR_line_MHz": 2.63}}}, "structure": {"cell": {"a": 4.849, "c": 24.737}, "sites": [["Tl", "3a", 0, 0, 0], ["Fe", "3b", 0, 0, 0.5], ["S", "6c", 0, 0, 0.2347], ["O", "6c", 0, 0, 0.2935], ["O", "18f", 0.0287, 0.3972, 0.8811]], "relaxed_in": "r²SCAN+U (U = 2.5 eV on Fe)", "starting_structure": "a calculated one from the Alexandria database"}, "ground_state": {"method": "r²SCAN+U", "program": "dft", "energy_above_hull_meV_per_atom": 0, "magnetic_order": "antiferromagnetic"}, "notes_on_the_results": {"notes": ["By Löwdin's projections, O1's p orbital along the axis of Vzz holds 1.44 electrons, and the two across it 1.75 each on average; O2's p orbital along the axis of Vzz holds 1.46 electrons, and the two across it 1.80 each on average. These counts move charge from anions to cations, so they compare only between sites with like neighbours, and to about 0.03 electron. In our tests such counts followed large changes of a gradient, but not always those of about 10%."]}, "run_times": {"this_property": ["r²SCAN+U single point with electric field gradients (24 atoms, 128 k-points, spin-polarised): 38 s on 16 vCPUs (Intel Xeon).", "r²SCAN+U single point (24 atoms, 128 k-points, spin-polarised): 58 s on 16 vCPUs (Intel Xeon).", "Together these used 26 vCPU-minutes."]}}